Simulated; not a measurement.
{"formula": "Ag2CrS2F", "space_group": "P-3m1", "property": "magnetic ground state among collinear orders", "method": {"name": "r²SCAN", "program": "dft", "known_error": "On insulators without a U in our tests, it told rightly whether a magnet has a net moment or is an antiferromagnet in 124 of 135, missed measured ordered moments by 0.4 μB on average, and gave an order to 9 of 22 that really have none. Its competing phases and elements may have used one too. Put on one zero, their energies agreed within 0.13 meV per atom in nine of ten, but about one magnetic run in fifty ended in another state."}, "notes": ["The moments are spins alone, and a site's is that within a sphere whose radius is about 0.4 of its atom's shortest bond."], "caution": "Some of these results are doubtful; see the notes after them.", "values": {"magnetic_order": "antiferromagnetic", "kind_of_order_is_decided_in_this_method": false, "net_moment_μB_per_formula_unit": 0.0, "site_moments_μB": {"Cr": [2.83, -2.83], "S": [0.07, -0.07]}, "list_of_orders": [{"order": "the ground state's order (spins opposed in none of the Cr–Cr pairs at 3.54 Å and all at 9.06 Å)", "energy_meV_per_magnetic_atom": -0.5}, {"order": "spins opposed in none of the Cr–Cr pairs at 3.54 Å and half at 9.06 Å", "energy_meV_per_magnetic_atom": -0.3}, {"order": "parallel spins", "energy_meV_per_magnetic_atom": 0}, {"order": "spins opposed in 1/3 of the Cr–Cr pairs at 3.54 Å and none at 9.06 Å", "energy_meV_per_magnetic_atom": 7.2}]}, "structure": {"cell": {"a": 3.542, "c": 9.064}, "sites": [["Ag", "2d", "1/3", "2/3", 0.3431], ["Cr", "1a", 0, 0, 0], ["S", "2d", "1/3", "2/3", 0.8548], ["F", "1b", 0, 0, 0.5]], "relaxed_in": "r²SCAN", "starting_structure": "a calculated one, made by putting other elements into a structure from the Materials Project or the Crystallography Open Database and relaxing it with the learned potential PET-OMat"}, "ground_state": {"method": "r²SCAN", "program": "dft", "energy_above_hull_meV_per_atom": 202}, "notes_on_the_results": {"notes": ["By their coarse meshes of k-points, the list's energies can be several meV off.", "The magnetic order is undecided, since the lowest states are too close to rank with confidence. One of them has a net moment of 3.0 μB per formula unit, and the values are for another. Spins are parallel out to 7.08 Å, and opposed in all of the Cr–Cr pairs at 9.06 Å and in none at 9.37 Å. The spins form alternating (001) layers, 9.1 Å apart.", "This is the lowest state found from eight collinear starts. The list's distances and energies, per Cr, are from rougher runs with fewer k-points, on the structure relaxed from parallel spins. With the full k-points, and relaxed only where that promised a gain, this state lies 0.5 meV per Cr below parallel spins. Relaxing this order promised next to no gain, so its structure is the one to which the parallel start relaxed. The gap depends on the order: in r²SCAN and on the same k-points, another state, with a net moment of 3.0 μB per formula unit, has a gap that is 0.22 eV narrower. The list leaves out further states, from +14.7 up.", "Without a U, the gap in r²SCAN of a compound with moments on an open d shell can be several times too narrow."]}}